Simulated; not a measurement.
{"formula": "CaSc2Mg", "space_group": "P4mm", "property": "Bader charges", "method": {"name": "r²SCAN, with Bader's analysis of the density", "program": "our DFT code", "known_error": "In our tests on over 100 crystals, our DFT code's and VASP's mean charges of an element differed by 0.01 e in the median, and by about 0.3 e at most, in perchlorates, where our DFT code's match a calculation with all the electrons."}, "notes": ["A Bader charge is not an oxidation state: in a salt it's usually smaller, and in an alloy it also counts how the atoms share the space.", "Our own script averages the atoms' charges, and gives any maximum of the density on a bond between two like atoms of a non-metal or metalloid to those atoms.", "Electrons between the atoms, as in an electride, count as an atom's unless the density has a maximum there.", "The remaining notes are on the crystal's structure and ground state.", "r²SCAN can give a metal moments that are too large, or that the real one lacks, and can choose the wrong order."], "caution": "Some of these results are doubtful; see the notes after them.", "values": {"mean_charges_e": {"Ca": 1.11, "Sc": null, "Mg": -0.88}, "mean_basin_volumes_Å3": {"Ca": 18.6, "Sc": 27.4, "Mg": 33.8}, "electrons_outside_the_atoms_per_formula_unit": null}, "structure": {"cell": {"a": 3.494, "c": 9.142}, "sites": [["Ca", "1a", 0, 0, 0], ["Sc", "1a", 0, 0, 0.481], ["Sc", "1b", 0.5, 0.5, 0.704], ["Mg", "1b", 0.5, 0.5, 0.2642]], "relaxed_in": "r²SCAN", "starting_structure": "a calculated one from the Alexandria database"}, "ground_state": {"method": "r²SCAN", "program": "our DFT code", "energy_above_hull_meV_per_atom": 102, "magnetic_order": "ferromagnetic", "kind_of_order_is_decided_in_this_method": false}, "repeats": [{"of": "Bader's analysis", "report": ["Where the record gives no value, any figure that this repeat has for it isn't a value either.", "The program critic2 divided VASP's r²SCAN density of our DFT code's structure among the atoms by Bader's method.", "Bader charges, in e, as each element's mean: Ca +1.10 and Mg −0.89.", "The density has maxima away from the nuclei, whose 0.52 electrons per formula unit belong to no atom.", "Some are so faint that a small change of the density could remove them. Sc has +0.15 e with them and about −0.10 without, so its charge is not settled."]}], "notes_on_the_results": {"notes": ["The density has maxima away from the nuclei, whose 0.49 electrons per formula unit belong to no atom.", "Some are so faint that a small change of the density could remove them. Sc has +0.13 e with them and about −0.11 without, so its charge is not settled.", "The basins leave out 4% of the cell, where the density is under 0.001 electrons per bohr³ or belongs to no atom.", "The remaining notes are on the crystal's structure and ground state.", "The magnetic order is undecided, since the lowest states are too close to rank with confidence."]}, "run_times": {"this_property": ["Our DFT code, r²SCAN single point with Bader charges (4 atoms, 1,936 k-points, spin-polarised): 97 s on 4 vCPUs (Intel Xeon)."]}}